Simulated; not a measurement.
{"formula": "C14H17N3O5", "space_group": "P-1", "property": "Bader charges", "method": {"name": "r²SCAN+rVV10, with Bader's analysis of the density", "program": "our DFT code", "known_error": "In our tests on over 100 crystals, our DFT code's and VASP's mean charges of an element differed by 0.01 e in the median, and by about 0.3 e at most, in perchlorates, where our DFT code's match a calculation with all the electrons."}, "notes": ["Sites are numbered by element in the order of the structure's list, and are given only where an element's atoms differ by 0.05 e or more.", "A Bader charge is not an oxidation state: in a salt it's usually smaller, and in an alloy it also counts how the atoms share the space.", "Our own script averages the atoms' charges, and gives any maximum of the density on a bond between two like atoms of a non-metal or metalloid to those atoms.", "The remaining notes are on the crystal's structure and ground state.", "In a crystal of molecules, the gap in r²SCAN+rVV10 was typically 35 to 45% narrower than by G₀W₀ in our tests."], "values": {"mean_charges_e": {"C": 0.47, "H": 0.22, "O": -1.24, "N": -1.34}, "charges_of_unlike_sites_e": {"C1": 0.04, "C2": -0.02, "C3": 0.0, "C4": 0.0, "C5": 0.57, "C6": 0.56, "C7": 1.67, "C8": 0.44, "C9": -0.01, "C10": 1.1, "C11": -0.01, "C12": -0.01, "C13": 1.75, "C14": 0.5, "H1": 0.11, "H2": 0.1, "H3": 0.66, "H4": 0.09, "H5": 0.11, "H6": 0.03, "H7": 0.03, "H8": 0.64, "H9": 0.08, "H10": 0.49, "H11": 0.05, "H12": 0.12, "H13": 0.54, "H14": 0.01, "H15": 0.02, "H16": 0.54, "H17": 0.02, "O1": -1.24, "O2": -1.2, "O3": -1.24, "O4": -1.27, "O5": -1.27, "N1": -1.3, "N2": -1.38, "N3": -1.35}, "mean_basin_volumes_Å3": {"C": 8.8, "H": 5.1, "O": 16.8, "N": 14.4}}, "structure": {"cell": {"a": 6.943, "b": 9.333, "c": 10.604, "alpha": 93.57, "beta": 96.92, "gamma": 94.25}, "sites": [["C", "2i", 0.0428, 0.231, 0.4308], ["C", "2i", 0.0468, 0.7995, 0.9943], ["C", "2i", 0.0456, 0.9924, 0.6947], ["C", "2i", 0.0888, 0.0925, 0.3889], ["C", "2i", 0.0812, 0.2795, 0.101], ["C", "2i", 0.1315, 0.5458, 0.8842], ["C", "2i", 0.1659, 0.4035, 0.8222], ["C", "2i", 0.1324, 0.7228, 0.6141], ["C", "2i", 0.224, 0.7469, 0.0339], ["C", "2i", 0.2262, 0.9423, 0.7389], ["C", "2i", 0.2817, 0.0398, 0.4326], ["C", "2i", 0.2682, 0.6166, 0.9786], ["C", "2i", 0.2773, 0.2269, 0.1458], ["C", "2i", 0.4519, 0.6261, 0.3902], ["H", "2i", 0.0179, 0.1008, 0.7261], ["H", "2i", 0.0064, 0.8997, 0.0362], ["H", "2i", 0.075, 0.5882, 0.2961], ["H", "2i", 0.144, 0.3008, 0.4969], ["H", "2i", 0.1771, 0.6181, 0.5857], ["H", "2i", 0.2723, 0.9225, 0.431], ["H", "2i", 0.3383, 0.0855, 0.5282], ["H", "2i", 0.2969, 0.4509, 0.3141], ["H", "2i", 0.3255, 0.8061, 0.1079], ["H", "2i", 0.3323, 0.1191, 0.8519], ["H", "2i", 0.3861, 0.0729, 0.3684], ["H", "2i", 0.4041, 0.5722, 0.0088], ["H", "2i", 0.3968, 0.7674, 0.7294], ["H", "2i", 0.4637, 0.6858, 0.4831], ["H", "2i", 0.4207, 0.4359, 0.6113], ["H", "2i", 0.4843, 0.9738, 0.8565], ["H", "2i", 0.4541, 0.7022, 0.3156], ["O", "2i", 0.0376, 0.3513, 0.7246], ["O", "2i", 0.278, 0.5329, 0.3736], ["O", "2i", 0.3039, 0.3368, 0.859], ["O", "2i", 0.3148, 0.1102, 0.0938], ["O", "2i", 0.388, 0.3039, 0.2322], ["N", "2i", 0.0381, 0.4034, 0.1552], ["N", "2i", 0.2628, 0.8072, 0.6974], ["N", "2i", 0.3636, 0.0214, 0.8164]], "relaxed_in": "r²SCAN+rVV10", "starting_structure": "a measured one from the Crystallography Open Database"}, "ground_state": {"method": "r²SCAN+rVV10", "program": "our DFT code", "energy_above_hull_meV_per_atom": 168, "magnetic_order": "none"}, "notes_on_the_results": {"notes": ["The remaining notes are on the crystal's structure and ground state.", "Its volume ends 10% smaller than in the measured structure from which it began. The calculation leaves out thermal and zero-point expansion."]}, "run_times": {"this_property": ["Our DFT code, r²SCAN+rVV10 single point with Bader charges (78 atoms, 60 k-points): 79 s on 16 vCPUs (Intel Xeon)."]}}